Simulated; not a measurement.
{"formula": "LaNi4As2", "space_group": "R-3m", "property": "optical response and colour of a metal", "method": {"name": "r²SCAN", "program": "dft", "known_error": "In our tests on 21 metals, its reflectance near 633 nm missed the measured one by 4 percentage points in the median, but by 19 to 28 in copper, TiN and AuAl₂, and in an earlier test by 38 in VN."}, "notes": ["The spectrum is that of independent particles, without local fields or spin–orbit coupling. The free electrons' damping isn't calculated, but taken as 0.1 eV. The transitions between bands are smeared by 0.1 eV, and their lifetimes, which would smooth peaks and dips, are left out.", "A reflectance is a flat surface's at normal incidence, and the colour is that of its mirror reflection in daylight. They and ε are means over polarisations. The film is free-standing and has that mean ε, and the sunlight is AM1.5G. The sphere is far smaller than the wavelength, and a value for a range is a mean over photon energy. The dip is the lowest clear local minimum from 390 to 750 nm, and its place is only rough.", "r²SCAN misplaces the f levels of La, so the transitions from or to them are unreliable.", "The lowest plasmon is taken as the first energy at which ε₁ rises through zero with an ε₂ under 2, or under 5 if that zero is sharp. The strongest peak of energy loss can lie far higher. Over 8 eV ε₁ often grazes zero, so the plasmon can be many eV wide, and another zero could have counted. Its energy hasn't been tested against measurement."], "values": {"unscreened_plasma_energy_of_free_electrons_eV": 3.92, "least_unscreened_plasma_energy_over_polarisations_eV": 2.25, "polarisation_of_plasmon_and_onset": "across c", "lowest_plasmon_eV": 15.12, "interband_onset_eV": null, "reflectance_percent": {"450 nm": 45, "550 nm": 48, "633 nm": 45, "650 nm": 45}, "permittivity_at_633_nm": {"ε1": 1.8, "ε2": 14}, "dip_in_reflectance": {"wavelength_nm": 650, "reflectance_percent": 45}, "interband_ε2": {"0.5 eV": 55, "0.75 eV": 45, "1 eV": 27, "1.25 eV": 23, "1.5 eV": 17, "2 eV": 14, "3 eV": 8.9, "5 eV": 8.9}, "colour_CIELAB": {"L*": 74, "a*": -1, "b*": 2, "C*": 3}, "sunlight_absorbed_by_an_opaque_piece_percent": 44, "daylight_through_a_10_nm_film_percent": 32, "width_of_hyperbolic_range_eV": 0.0, "absorption_of_a_small_sphere_in_water_um2_per_um3": {"400 to 700 nm": 21, "700 to 1350 nm": 7.1}, "mean_interband_ε2_from_800_to_2500_nm": 32}, "structure": {"cell": {"a": 4.011, "c": 22.952}, "sites": [["La", "3a", 0, 0, 0], ["Ni", "6c", 0, 0, 0.1433], ["Ni", "6c", 0, 0, 0.4414], ["As", "6c", 0, 0, 0.2447]], "relaxed_in": "r²SCAN", "starting_structure": "a calculated one from the Alexandria database"}, "ground_state": {"method": "r²SCAN", "program": "dft", "energy_above_hull_meV_per_atom": 62, "magnetic_order": "none"}, "notes_on_the_results": {"notes": ["The free electrons' plasma energy is 3.92 eV (4.5 across c and 2.2 along c). The plasmon is given for light polarised across c, where the crystal conducts best. That polarisation's ε₁ first rises through zero at 1.88 eV, but with an ε₂ of 11 that is too damped to count as a plasmon. The lowest zero that is sharp, or has little loss, is the plasmon at 15.12 eV.", "Up to 8 eV, the mean ε₂ of the transitions between bands has a local peak of 8.9 at 5.0 eV. For light polarised across c, the ε₂ of the transitions between bands is already over 1 at 0.3 eV, the lowest energy that is looked at, so no onset is given. A clear window, in which it stays under 1 just above the plasmon, is looked for only where the plasmon lies under 5 eV.", "At 633 nm, depending on the polarisation, it reflects 43% across c and 49% along c, a contrast of 6 points.", "The absorption of a small sphere of it in water has no strong, clear peak between 0.5 and 5 eV, but rises to 44 μm² per μm³ by 5 eV. The sphere's plasmon needs ε₁ near −3.5 and a small ε₂.", "From 0.92 eV to 1.88 eV, ε₁ is negative for one polarisation and positive for another, and that is the widest of several such stretches. But to count as hyperbolic it has to be larger in size than ε₂ in both, and no such range is 0.05 eV wide. Within that stretch it comes nearest at 1.12 eV, where ε is −18 + 26i across c and 9.0 + 25i along c."]}, "run_times": {"this_property": ["r²SCAN single point with independent-particle optics (7 atoms, 578 k-points, 289-point k-mesh for the optics, 123 bands, k·p interpolation between the k-points): 74 s on 4 vCPUs (AMD EPYC)."]}}